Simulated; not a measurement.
{"material": "amorphous SiO₂/largely crystalline HfO₂ with an oxide layer of 50% Ca and 50% Y", "family": "dipole layers between amorphous silica and largely crystalline hafnia", "design": {"dopant": "Ca", "codopant": "Y", "share": 50}, "added_cations_1e14_per_cm2": {"Ca": 3.63, "Y": 3.63}, "method": "Learned potentials made this structure. NEP89 quenched the two films, and PET-MAD relaxed them, and then, with every mass set to 25 u, melted the middle of the stack at 5000 K, held it at 3200 K for 4.5 ps, cooled it to 1400 K in 9 ps and then to 100 K, and relaxed it. r²SCAN at 500 eV (PAW, Γ point, dipole correction) then relaxed it for up to 12 steps, towards 0.12 eV/Å. Atoms tagged 0 stayed where the potentials put them, and those tagged 2 moved as one body. The undoped stacks' and crystalline oxides' values were calculated beforehand in the DFT code, with the same PAW files. A threshold shift is the vacuum step of a blank, which is the same stack with a layer of HfO₂, less this stack's.", "check_against_measurements": "This method missed its check: for six elements, differences between mean shifts were 0.32 V off, where 0.25 was allowed and predicting no change gives 0.44. That supports a large change's direction, and not its size. The other quantities are unchecked. No measured shift was compared for Ca. Measured with Y alone, in other stacks: −0.14 V for 0.1 nm of its oxide, and −0.22 V for 0.7 nm (Zheng et al., IEEE Transactions on Electron Devices, 2022).", "limits": "There is no silicon channel, gate metal or fixed charge, and the layer was put at the interface by hand. The potentials have no explicit long-range electrostatics. PET-MAD's energies favour large dipoles more than r²SCAN's do, so it probably exaggerates differences between layers. The slab's free faces can set its gap. The melt's height is fixed by an assumed volume for each oxide, which the added thickness mostly repeats.", "note": "This is one small glass. Its step scatters from glass to glass by 0.6 to 1.2 V, depending on the layer, so only the mean of many is a prediction. A state's shares are as the DFT code divides it among the atoms, and another division would give other shares.", "zero_of_the_shifts": "The blank only adds HfO₂ to HfO₂, which should shift nothing, yet its vacuum step lies 0.26 ± 0.05 V from that of the stack with no layer, for an unknown cause. So the zero of these shifts is unsure by about that much, and those from the blank were mostly more negative than the measured ones.", "threshold_shift_of_all_cells_V": {"mean": -0.735, "standard_error": 0.08, "cells": 128, "mean_from_the_stack_with_no_layer": -0.47}, "r2SCAN": {"vacuum_step_hafnia_less_silica_eV": -1.748, "slab_gap_eV": 4.085, "highest_filled_state_shares": {"O": 0.94, "Si": 0.0, "Hf": 0.03, "Y": 0.02, "Ca": 0.01}, "lowest_empty_state_shares": {"O": 0.39, "Si": 0.0, "Hf": 0.61, "Y": 0.0, "Ca": 0.0}, "threshold_shift_V": -0.077, "largest_force_left_eV_per_angstrom": 0.053, "dopants": {"Ca": {"effective_coordination_number": 5.77, "oxygen_bond_angstrom": 2.375, "share_of_its_oxygens_on_Si": 0.68, "share_of_its_oxygens_on_Hf": 0.41}, "Y": {"effective_coordination_number": 5.55, "oxygen_bond_angstrom": 2.276, "share_of_its_oxygens_on_Si": 0.55, "share_of_its_oxygens_on_Hf": 0.5}}, "Si_O_Si_bridges": 40, "oxygens_on_one_Si": 16, "O_O_bonds": 0}, "structure_from_the_learned_potentials": {"cell_angstrom": [10.5, 10.5, 29.0], "elements": "O Si O O O O O O Si Si O O O Si O O O Si O O Si O O O Si Si O Si Si Si Si O O O O O O Si Si O Si O Si O O O O O Si Si O O O Si O O O Si O O Si O Si O O Si Si O O O O O Hf O O O Hf O O O O O O O O O Hf O Hf O O O O O O O Hf O O O O O Hf O Hf O O O Hf O Hf Hf Hf O O O Hf O Hf Hf O O O Hf Hf O Hf O Hf O O Hf O O O Hf O Hf Hf Hf O Hf O O O O Y O Y O Ca O O Ca Y O O Y O O Ca Ca", "tags": "110000110001111101010001101100011000100010010101110001001001010101101000212111222211222212122122111221111212222212121111211221222122111112122111111111111111111111", "positions_angstrom": [[0.457, 5.118, 15.299], [0.789, 1.167, 9.525], [7.84, 9.416, 5.872], [8.157, 5.403, 7.661], [1.144, 0.239, 6.119], [3.814, 4.537, 5.859], [7.445, 9.424, 10.397], [6.151, 0.995, 10.076], [5.002, 1.686, 6.394], [2.759, 5.348, 6.822], [5.724, 2.92, 5.648], [9.737, 1.853, 14.915], [4.857, 9.189, 10.376], [10.015, 0.566, 15.879], [5.998, 9.936, 12.572], [5.103, 7.525, 12.69], [7.448, 3.324, 9.17], [8.827, 5.033, 11.579], [1.737, 1.59, 8.241], [3.247, 9.446, 12.373], [8.158, 5.497, 6.034], [0.932, 2.723, 5.921], [3.029, 6.828, 6.24], [9.367, 4.836, 10.053], [9.791, 8.004, 11.938], [9.995, 9.21, 8.924], [9.964, 8.525, 10.401], [1.94, 4.501, 15.441], [6.322, 9.556, 6.438], [4.019, 7.942, 6.856], [8.679, 4.283, 8.712], [5.043, 5.768, 10.286], [9.368, 6.461, 12.057], [1.177, 5.092, 6.721], [6.14, 9.698, 8.056], [0.122, 8.522, 5.876], [1.29, 0.539, 13.011], [4.744, 5.787, 8.718], [5.435, 4.437, 6.103], [9.903, 0.354, 8.974], [4.766, 8.884, 11.996], [5.652, 0.36, 5.778], [0.051, 3.935, 6.499], [5.322, 4.321, 12.84], [9.838, 3.474, 7.893], [5.375, 3.282, 10.506], [8.956, 8.503, 7.912], [1.83, 0.19, 10.391], [2.475, 0.369, 11.859], [6.105, 2.431, 9.314], [4.578, 7.365, 8.293], [5.369, 8.294, 6.024], [9.338, 4.465, 5.545], [7.55, 9.949, 11.947], [8.583, 6.984, 5.634], [2.973, 9.179, 6.765], [0.268, 2.221, 10.596], [1.333, 9.26, 6.722], [5.412, 1.902, 7.94], [3.513, 1.514, 12.213], [9.041, 8.372, 6.29], [8.037, 0.94, 12.222], [1.845, 1.586, 6.621], [8.47, 8.795, 12.624], [5.596, 4.886, 7.665], [5.698, 4.704, 11.331], [6.102, 9.913, 9.634], [3.397, 1.702, 6.211], [6.494, 0.442, 17.824], [3.217, 5.222, 8.405], [0.969, 8.95, 8.279], [6.674, 5.241, 5.404], [6.423, 7.837, 23.169], [9.412, 0.666, 17.476], [10.379, 6.098, 23.543], [9.158, 7.982, 17.7], [7.854, 9.558, 17.12], [9.503, 2.626, 19.816], [2.321, 9.594, 23.59], [5.126, 9.586, 23.539], [2.64, 4.339, 21.766], [10.42, 4.35, 21.58], [4.483, 9.619, 19.855], [3.603, 7.792, 18.056], [2.322, 6.089, 23.584], [7.896, 0.84, 21.779], [6.422, 0.838, 23.166], [7.568, 9.591, 23.596], [10.121, 4.488, 19.248], [10.426, 0.841, 21.583], [5.733, 6.474, 15.71], [10.372, 2.602, 23.534], [2.645, 0.839, 21.775], [1.236, 8.061, 16.113], [5.176, 7.831, 21.581], [7.898, 7.844, 21.785], [2.784, 5.946, 18.187], [2.844, 5.626, 16.206], [8.511, 6.632, 15.49], [5.169, 4.336, 21.573], [2.316, 2.594, 23.585], [0.843, 6.589, 18.387], [5.205, 0.483, 16.069], [8.987, 9.634, 19.931], [10.291, 6.745, 16.44], [10.428, 7.855, 21.59], [1.446, 1.271, 18.625], [7.892, 4.345, 21.773], [3.76, 6.088, 22.056], [7.563, 2.591, 23.585], [9.01, 6.094, 22.069], [1.172, 4.343, 23.163], [2.708, 2.692, 18.177], [5.175, 0.833, 21.578], [1.604, 4.239, 18.932], [5.125, 6.082, 23.535], [5.18, 7.768, 19.316], [6.58, 8.198, 18.005], [10.122, 7.943, 19.463], [7.172, 5.984, 16.95], [5.121, 2.589, 23.532], [6.569, 9.633, 15.566], [9.173, 9.742, 15.492], [1.178, 7.844, 23.173], [1.172, 0.843, 23.168], [3.973, 6.032, 19.923], [3.761, 9.59, 22.062], [7.568, 6.087, 23.594], [9.005, 2.594, 22.06], [3.58, 10.032, 15.504], [10.378, 9.602, 23.554], [3.756, 2.59, 22.055], [3.908, 2.529, 19.93], [6.402, 5.827, 18.898], [3.997, 1.052, 17.733], [5.32, 1.004, 19.404], [6.488, 2.622, 19.521], [6.418, 4.338, 23.161], [10.226, 0.731, 19.385], [9.014, 9.594, 22.074], [2.646, 7.842, 21.778], [5.41, 4.236, 19.513], [2.79, 4.052, 14.171], [9.25, 6.116, 20.021], [9.285, 4.996, 17.499], [0.948, 9.384, 19.172], [4.944, 4.55, 15.016], [5.04, 2.049, 14.891], [9.942, 1.874, 12.542], [0.55, 8.229, 12.851], [5.608, 1.901, 12.549], [6.884, 4.21, 16.146], [4.147, 4.242, 17.923], [8.953, 3.974, 15.194], [2.341, 9.689, 17.516], [1.118, 0.271, 15.868], [9.167, 3.918, 12.704], [1.766, 9.11, 14.299], [7.232, 5.161, 11.387], [1.949, 3.112, 16.35], [6.794, 7.805, 14.193], [2.681, 1.794, 14.481]]}, "structure_after_r2SCAN": {"cell_angstrom": [10.5, 10.5, 29.0], "elements": "O Si O O O O O O Si Si O O O Si O O O Si O O Si O O O Si Si O Si Si Si Si O O O O O O Si Si O Si O Si O O O O O Si Si O O O Si O O O Si O O Si O Si O O Si Si O O O O O Hf O O O Hf O O O O O O O O O Hf O Hf O O O O O O O Hf O O O O O Hf O Hf O O O Hf O Hf Hf Hf O O O Hf O Hf Hf O O O Hf Hf O Hf O Hf O O Hf O O O Hf O Hf Hf Hf O Hf O O O O Y O Y O Ca O O Ca Y O O Y O O Ca Ca", "tags": "110000110001111101010001101100011000100010010101110001001001010101101000212111222211222212122122111221111212222212121111211221222122111112122111111111111111111111", "positions_angstrom": [[0.441, 5.3, 15.082], [0.776, 1.181, 9.5], [7.84, 9.416, 5.872], [8.157, 5.403, 7.661], [1.144, 0.239, 6.119], [3.814, 4.537, 5.859], [7.438, 9.455, 10.374], [6.144, 1.025, 10.075], [5.002, 1.686, 6.394], [2.759, 5.348, 6.822], [5.724, 2.92, 5.648], [9.799, 2.022, 14.795], [4.829, 9.233, 10.324], [10.093, 0.734, 15.741], [5.979, 9.946, 12.521], [5.04, 7.547, 12.606], [7.448, 3.324, 9.17], [8.803, 5.097, 11.535], [1.737, 1.59, 8.241], [3.23, 9.507, 12.319], [8.158, 5.497, 6.034], [0.932, 2.723, 5.921], [3.029, 6.828, 6.24], [9.378, 4.86, 10.035], [9.782, 8.043, 11.942], [9.995, 9.21, 8.924], [9.968, 8.548, 10.406], [1.92, 4.669, 15.202], [6.322, 9.556, 6.438], [4.019, 7.942, 6.856], [8.679, 4.283, 8.712], [5.001, 5.803, 10.287], [9.342, 6.505, 12.052], [1.177, 5.092, 6.721], [6.14, 9.698, 8.056], [0.122, 8.522, 5.876], [1.297, 0.629, 12.93], [4.744, 5.787, 8.718], [5.435, 4.437, 6.103], [9.903, 0.354, 8.974], [4.727, 8.919, 11.931], [5.652, 0.36, 5.778], [0.051, 3.935, 6.499], [5.387, 4.363, 12.819], [9.838, 3.474, 7.893], [5.376, 3.33, 10.482], [8.956, 8.503, 7.912], [1.814, 0.196, 10.345], [2.481, 0.427, 11.786], [6.093, 2.454, 9.303], [4.578, 7.365, 8.293], [5.369, 8.294, 6.024], [9.338, 4.465, 5.545], [7.537, 9.993, 11.915], [8.583, 6.984, 5.634], [2.973, 9.179, 6.765], [0.266, 2.258, 10.549], [1.333, 9.26, 6.722], [5.412, 1.902, 7.94], [3.537, 1.563, 12.108], [9.041, 8.372, 6.29], [8.01, 0.987, 12.196], [1.845, 1.586, 6.621], [8.464, 8.853, 12.6], [5.596, 4.886, 7.665], [5.698, 4.758, 11.306], [6.095, 9.946, 9.619], [3.397, 1.702, 6.211], [6.533, 0.582, 17.644], [3.217, 5.222, 8.405], [0.969, 8.95, 8.279], [6.674, 5.241, 5.404], [6.453, 8.032, 22.939], [9.436, 0.859, 17.298], [10.409, 6.294, 23.312], [9.163, 8.133, 17.515], [7.91, 9.724, 16.922], [9.545, 2.826, 19.6], [2.351, 9.79, 23.36], [5.156, 9.781, 23.309], [2.67, 4.535, 21.536], [10.45, 4.546, 21.349], [4.474, 9.806, 19.62], [3.642, 7.955, 17.83], [2.352, 6.284, 23.354], [7.926, 1.036, 21.548], [6.452, 1.033, 22.936], [7.598, 9.786, 23.365], [10.17, 4.69, 19.042], [10.457, 1.037, 21.352], [5.701, 6.614, 15.607], [10.402, 2.797, 23.303], [2.676, 1.035, 21.544], [1.267, 8.233, 16.045], [5.207, 8.027, 21.351], [7.928, 8.04, 21.555], [2.795, 6.134, 17.937], [2.834, 5.795, 15.96], [8.482, 6.825, 15.323], [5.199, 4.532, 21.343], [2.346, 2.789, 23.354], [0.848, 6.729, 18.194], [5.242, 0.6, 15.897], [9.012, 9.82, 19.706], [10.291, 6.921, 16.234], [10.458, 8.051, 21.36], [1.493, 1.455, 18.451], [7.922, 4.541, 21.542], [3.79, 6.284, 21.826], [7.593, 2.786, 23.354], [9.04, 6.29, 21.839], [1.202, 4.538, 22.932], [2.727, 2.877, 17.958], [5.205, 1.028, 21.348], [1.65, 4.418, 18.73], [5.155, 6.277, 23.304], [5.199, 7.943, 19.096], [6.593, 8.367, 17.782], [10.157, 8.129, 19.248], [7.186, 6.167, 16.801], [5.151, 2.785, 23.301], [6.655, 9.802, 15.366], [9.291, 9.895, 15.333], [1.208, 8.04, 22.942], [1.203, 1.039, 22.937], [3.977, 6.211, 19.689], [3.792, 9.785, 21.831], [7.598, 6.283, 23.363], [9.036, 2.79, 21.829], [3.638, 10.125, 15.36], [10.408, 9.798, 23.323], [3.786, 2.786, 21.825], [3.936, 2.74, 19.702], [6.424, 6.03, 18.75], [4.035, 1.242, 17.528], [5.348, 1.192, 19.18], [6.5, 2.819, 19.279], [6.448, 4.534, 22.931], [10.264, 0.925, 19.186], [9.044, 9.79, 21.843], [2.676, 8.038, 21.547], [5.416, 4.42, 19.281], [2.769, 4.173, 13.954], [9.27, 6.307, 19.803], [9.312, 5.179, 17.298], [0.983, 9.571, 19.009], [4.924, 4.672, 14.964], [5.036, 2.181, 14.77], [9.919, 1.946, 12.472], [0.533, 8.257, 12.869], [5.638, 1.965, 12.482], [6.892, 4.371, 16.045], [4.175, 4.43, 17.655], [8.939, 4.112, 15.073], [2.416, 9.878, 17.392], [1.194, 0.461, 15.762], [9.097, 3.965, 12.65], [1.785, 9.232, 14.218], [7.22, 5.253, 11.292], [1.93, 3.307, 16.156], [6.732, 7.893, 14.066], [2.689, 1.942, 14.328]]}, "run_times": ["melt and quench of 2 cells with the learned potential PET-MAD, 64 runs (162 atoms): 2,284 to 5,014 s each on 4 vCPUs (AMD EPYC, Intel Xeon).", "r²SCAN relaxation, 128 runs (162 atoms): 101 to 951 s each on 16 vCPUs (AMD EPYC, Intel Xeon).", "HSE06 single point, 4 runs (162 atoms): 421 to 576 s each on 16 vCPUs (AMD EPYC)."]}